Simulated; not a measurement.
{"material": "Zr₂Pd on AlGaAs₂(001)", "family": "metallic compounds on III–V and II–VI semiconductors", "design": {"semiconductor": "AlGaAs2", "face": "(001)", "contact": "Zr2Pd"}, "name": "Zr₂Pd on AlGaAs₂(001)", "semiconductor": "AlGaAs2", "semiconductor_face": "(001)", "contact": "Zr2Pd", "contact_structure": "relaxed from COD 1522408", "contact_space_group": "I4/mmm", "spin": "none, so any magnetic order is left out", "terminating_element": null, "segregated_element": null, "method": "Periodic cells of alternating semiconductor and contact, each with two interfaces and its own orientation of the contact, which takes the strain. The learned potential PET-MAD chose each cell's endings and arrangement. Our DFT code then relaxed all but the semiconductor's middle in r²SCAN (PAW, 480 eV). A barrier joins r²SCAN's Fermi level to the bulk's HSE06 band edges through the electrostatic potential in that middle, with spin–orbit coupling in the valence edge. It and the interface energy are means of the cell's two interfaces. The interface energy is against the bulk semiconductor and the strained contact, whose strain energy is the learned potential's, at the chemical potentials given, which are in the middle of any range that is left free, and against the pure element for any added atoms. That with no reservoir has each cell at the potentials that favour it least, of those that the two crystals allow with the difference between the two mixed elements held as given. A relaxation has settled once its forces are under 0.12 eV/Å and the next step promises under 0.03 eV, or once they are under 0.35 eV/Å and two steps have gained under 0.03 eV.", "check_against_measurements": {"summary": "This method failed its comparison with measurements on such contacts. Against 47 published barriers of cleanly laid contacts on III–V crystals, nearly all pure metals and two on an antimony-covered face, it was 0.30 eV off (root mean square), and 0.19 eV too low on average. The difference between two contacts on one crystal was 0.22 eV off, which is worse than the 0.17 eV of predicting none, though the difference between two semiconductors under one metal did beat that. These compounds, the ordered alloys and interface energies are unchecked. So these values are this method's, and aren't known to be a real contact's.", "properties": {}}, "notes": ["arsenic's chemical potential is against its layers as r²SCAN relaxed them, which lie much further apart than in grey arsenic", "every interface is clean and at 0 K; the search lets the outer 3 to 4 Å of each crystal mix, which for a reactive metal can take up most or all of the contact, as that may be only 11 Å thick", "the search is short and can miss the lowest arrangement, and the barriers have no image lowering or band bending", "the k-mesh is shifted to leave out the zone's centre, so states at a band's very edge aren't sampled; a negative barrier means that the Fermi level lies in the band, and its size is rough", "VASP supplied the band edges' small steps from the k-mesh to the true extrema, and the spin–orbit shift", "the two mixed elements' chemical potentials differ as the energies of formation of AlAs and GaAs do, or as nearly as the contact allows", "AlGaAs₂ is an ordered crystal, which stands for the alloy with equal parts", "a parent compound's calculated gap is 0.2 to 0.4 eV too narrow, so this crystal's is probably narrower than the real alloy's"], "caution": "Some of these results are doubtful; see the notes after them.", "electron_barrier_eV": 0.76, "hole_barrier_eV": 0.98, "hse06_band_gap_eV": 1.74, "interface_energy_J_per_m2": -0.29, "interface_energy_with_no_reservoir_J_per_m2": 0.29, "values_are": "means over the cells", "cells_without_a_result": 0, "barrier_standard_error_eV": 0.1, "barrier_standard_error_is": "from the 0.14 eV by which such a contact's cells usually scatter", "chemical_potentials_against_the_elements_eV": {"Al": -0.79, "Ga": -0.45, "As": -0.45, "Zr": -0.38, "Pd": -0.75}, "cells": [{"contact_face": "(101)", "contact_strains_percent": [6.5, -3.7], "area_angstrom2": 96.7, "formula": "Al24As57Ga24Pd20Zr51", "electron_barrier_eV": 0.77, "hole_barrier_eV": 0.97, "interface_energy_J_per_m2": -0.41, "k_mesh": [4, 2, 1], "largest_force_eV_per_angstrom": 0.061, "relaxation_settled": true, "thickest_mixed_layer_angstrom": 4.4, "contact_atoms": 71, "contact_atoms_over_3.6_angstrom_from_the_semiconductors": 31, "structure_from_the_learned_potential": {"lattice_angstrom": [[-8.029, 0.0, 0.0], [-4.015, -12.044, 0.0], [0.859, -4.117, 39.466]], "species": ["Zr", "Zr", "Zr", "Zr", "Zr", "Pd", "Pd", "Pd", "Al", "Pd", "Pd", "As", "Zr", "Zr", "As", "Zr", "Zr", "Zr", "Zr", "Zr", "As", "Zr", "As", "As", "As", "As", "As", "Zr", "Zr", "Al", "Al", "Al", "Al", "Al", "As", "As", "As", "As", "As", "As", "Ga", "Ga", "Ga", "Ga", "Ga", "Ga", "As", "As", "As", "As", "As", "As", "Al", "Al", "Al", "Al", "Al", "Al", "As", "As", "As", "As", "As", "As", "Ga", "Ga", "Ga", "Ga", "Ga", "Ga", "As", "As", "As", "As", "As", "As", "Al", "Al", "Al", "Al", "Al", "Al", "As", "As", "As", "As", "As", "As", "Ga", "Ga", "Ga", "Ga", "Ga", "Ga", "As", "As", "As", "As", "As", "As", "Al", "Al", "Al", "Al", "Al", "Al", "As", "As", "As", "As", "As", "As", "Ga", "Ga", "Ga", "Ga", "Ga", "Zr", "Zr", "Ga", "As", "As", "Zr", "As", "As", "Zr", "Zr", "As", "Zr", "As", "As", "Zr", "Zr", "Zr", "Zr", "Zr", "Pd", "Pd", "Pd", "Pd", "Pd", "Zr", "Zr", "Zr", "Zr", "Zr", "Zr", "Zr", "Zr", "Zr", "Zr", "Pd", "Pd", "Pd", "Pd", "Pd", "Zr", "Zr", "Zr", "Zr", "Zr", "Zr", "Zr", "Zr", "Zr", "Zr", "Pd", "Pd", "Pd", "Pd", "Pd", "Zr", "Zr", "Zr", "Zr", "Zr"], "cartesian_positions_angstrom": [[-4.768, -10.678, -16.244], [-9.236, -5.854, -16.158], [-3.524, -3.411, -16.297], [-7.185, -8.359, -16.038], [-6.259, -0.674, -15.907], [-8.453, -3.434, -15.28], [-6.378, -5.725, -15.132], [-3.51, -0.753, -14.97], [-4.764, -8.167, -14.658], [-8.939, -10.178, -14.524], [-10.253, -7.72, -14.611], [-11.373, -10.952, -13.937], [-5.791, -2.976, -14.035], [-3.789, -5.544, -13.792], [-2.969, -2.988, -13.633], [-6.338, -10.381, -13.538], [-0.723, -1.168, -13.727], [-7.536, -7.41, -13.065], [-5.372, -0.193, -12.39], [-8.785, -4.191, -12.486], [-6.092, -5.131, -12.342], [-10.906, -8.996, -12.222], [-9.932, -6.528, -12.11], [-8.408, -9.694, -11.806], [-5.363, -8.324, -11.635], [-7.111, -2.158, -11.736], [-2.58, -0.538, -11.635], [-4.321, -3.044, -11.261], [-6.276, -10.391, -10.208], [-1.648, -2.335, -10.107], [-5.944, -6.23, -10.119], [-1.905, -5.323, -9.933], [-10.028, -10.641, -9.833], [-5.978, -1.226, -9.635], [-4.091, -10.036, -8.605], [-3.955, -5.952, -8.679], [-7.949, -6.002, -8.628], [-3.881, -2.096, -8.584], [-8.141, -10.024, -8.396], [-7.994, -1.901, -8.399], [-3.977, -8.017, -7.196], [-7.956, -4.009, -7.108], [-4.028, -4.028, -7.095], [-4.022, -0.02, -7.075], [-8.045, -7.96, -7.07], [-4.077, -11.937, -7.025], [-10.057, -8.009, -5.686], [-1.979, -4.03, -5.706], [-5.986, -8.012, -5.719], [-5.998, -4.02, -5.656], [-10.056, -12.056, -5.668], [-6.065, -12.044, -5.626], [-10.037, -10.037, -4.256], [-2.007, -6.022, -4.256], [-6.022, -10.037, -4.256], [-6.022, -6.022, -4.256], [-6.022, -2.007, -4.256], [-2.007, -2.007, -4.256], [-8.029, -10.037, -2.844], [-8.029, -6.022, -2.844], [-4.015, -10.037, -2.844], [-4.015, -6.022, -2.844], [-4.015, -2.007, -2.844], [-8.029, -2.007, -2.844], [-8.029, -8.029, -1.422], [-8.029, -4.015, -1.422], [-4.015, -8.029, -1.422], [-4.015, -4.015, -1.422], [-8.029, -12.044, -1.422], [0.0, 0.0, -1.422], [-10.037, -8.029, 0.0], [-2.007, -4.015, 0.0], [-6.022, -8.029, 0.0], [-6.022, -4.015, 0.0], [-10.037, -12.044, 0.0], [-6.022, -12.044, 0.0], [-10.037, -10.037, 1.411], [-2.007, -6.022, 1.411], [-6.022, -10.037, 1.411], [-6.022, -6.022, 1.411], [-6.022, -2.007, 1.411], [-2.007, -2.007, 1.411], [-8.029, -10.037, 2.822], [-8.029, -6.022, 2.822], [-4.015, -10.037, 2.822], [-4.015, -6.022, 2.822], [-4.015, -2.007, 2.822], [-8.029, -2.007, 2.822], [-8.029, -8.029, 4.245], [-8.029, -4.015, 4.245], [-4.015, -8.029, 4.245], [-4.015, -4.015, 4.245], [-8.029, -12.044, 4.245], [0.0, 0.0, 4.245], [-10.056, -8.011, 5.695], [-2.007, -3.989, 5.719], [-6.0, -8.093, 5.661], [-6.023, -4.002, 5.646], [-10.06, -12.047, 5.626], [-5.998, -12.063, 5.724], [-5.966, -6.052, 6.958], [-10.105, -10.067, 7.04], [-6.08, -1.987, 7.031], [-2.027, -5.997, 7.118], [-5.927, -10.053, 7.151], [-1.972, -2.009, 7.188], [-8.063, -10.102, 8.343], [-4.106, -1.954, 8.452], [-7.922, -5.962, 8.426], [-4.084, -6.024, 8.582], [-3.949, -10.17, 8.659], [-7.966, -1.881, 8.654], [-8.558, -8.102, 9.601], [-4.563, -3.925, 9.809], [-8.605, -12.003, 9.872], [-3.261, -8.126, 9.853], [-7.316, -3.915, 9.855], [-6.163, -6.46, 10.684], [-11.518, -12.067, 10.721], [-2.369, -0.588, 11.028], [-3.07, -3.166, 11.709], [-7.189, -8.698, 11.749], [-9.719, -7.544, 12.178], [-8.176, -5.071, 12.045], [-10.925, -9.879, 12.095], [-8.625, -2.378, 12.49], [-8.448, -10.954, 12.509], [-6.068, -1.446, 12.645], [-5.526, -4.09, 12.67], [-4.227, -6.478, 12.683], [-5.906, -11.875, 13.432], [-5.108, -9.227, 13.478], [-2.281, -4.787, 13.754], [-3.758, -1.841, 13.978], [-7.175, -6.896, 13.9], [-11.276, -11.631, 14.155], [-9.883, -9.227, 14.572], [-7.604, -4.446, 14.925], [-1.322, -2.167, 15.209], [-8.396, -11.574, 15.291], [-4.634, -6.853, 15.134], [-6.584, -2.038, 15.798], [-9.816, -6.906, 15.954], [-4.389, -4.293, 15.984], [-7.416, -9.124, 15.964], [-5.469, -11.633, 16.224], [-3.704, -1.621, 17.188], [-10.321, -11.24, 17.102], [-6.838, -6.342, 17.035], [-9.401, -4.092, 17.05], [-4.363, -8.906, 16.867], [-9.443, -8.716, 18.076], [-3.887, -6.352, 17.936], [-0.497, -1.549, 17.944], [-7.629, -11.064, 18.097], [-6.461, -3.768, 18.078], [-4.431, -11.035, 19.264], [-6.638, -8.659, 19.126], [-3.632, -3.858, 19.219], [-6.02, -1.34, 19.271], [-9.178, -6.245, 19.251], [-3.041, -0.93, 20.262], [-9.362, -10.594, 20.286], [-6.147, -5.805, 20.12], [-8.612, -3.334, 20.12], [-3.626, -8.206, 20.089], [-8.405, -8.1, 21.312], [-3.483, -5.61, 21.375], [-8.321, -0.762, 21.377], [-6.258, -10.398, 21.395], [-5.706, -3.363, 21.204], [-3.491, -10.393, 22.496], [-5.702, -7.807, 22.324], [-2.815, -3.163, 22.417], [-5.348, -0.935, 22.467], [-8.376, -5.503, 22.332]]}, "structure_relaxed_in_r2scan": {"lattice_angstrom": [[-8.029, 0.0, 0.0], [-4.015, -12.044, 0.0], [0.762, -4.187, 39.476]], "species": ["Zr", "Zr", "Zr", "Zr", "Zr", "Pd", "Pd", "Pd", "Al", "Pd", "Pd", "As", "Zr", "Zr", "As", "Zr", "Zr", "Zr", "Zr", "Zr", "As", "Zr", "As", "As", "As", "As", "As", "Zr", "Zr", "Al", "Al", "Al", "Al", "Al", "As", "As", "As", "As", "As", "As", "Ga", "Ga", "Ga", "Ga", "Ga", "Ga", "As", "As", "As", "As", "As", "As", "Al", "Al", "Al", "Al", "Al", "Al", "As", "As", "As", "As", "As", "As", "Ga", "Ga", "Ga", "Ga", "Ga", "Ga", "As", "As", "As", "As", "As", "As", "Al", "Al", "Al", "Al", "Al", "Al", "As", "As", "As", "As", "As", "As", "Ga", "Ga", "Ga", "Ga", "Ga", "Ga", "As", "As", "As", "As", "As", "As", "Al", "Al", "Al", "Al", "Al", "Al", "As", "As", "As", "As", "As", "As", "Ga", "Ga", "Ga", "Ga", "Ga", "Zr", "Zr", "Ga", "As", "As", "Zr", "As", "As", "Zr", "Zr", "As", "Zr", "As", "As", "Zr", "Zr", "Zr", "Zr", "Zr", "Pd", "Pd", "Pd", "Pd", "Pd", "Zr", "Zr", "Zr", "Zr", "Zr", "Zr", "Zr", "Zr", "Zr", "Zr", "Pd", "Pd", "Pd", "Pd", "Pd", "Zr", "Zr", "Zr", "Zr", "Zr", "Zr", "Zr", "Zr", "Zr", "Zr", "Pd", "Pd", "Pd", "Pd", "Pd", "Zr", "Zr", "Zr", "Zr", "Zr"], "cartesian_positions_angstrom": [[-4.706, -10.634, -16.32], [-9.287, -5.784, -16.183], [-3.488, -3.366, -16.359], [-7.256, -8.33, -16.063], [-6.271, -0.672, -15.941], [-8.378, -3.447, -15.286], [-6.361, -5.715, -15.147], [-3.502, -0.677, -14.98], [-4.783, -8.136, -14.757], [-8.957, -10.17, -14.589], [-10.232, -7.714, -14.692], [-11.425, -10.964, -13.948], [-5.797, -2.989, -14.024], [-3.851, -5.652, -13.67], [-2.943, -3.137, -13.691], [-6.321, -10.379, -13.649], [-0.737, -1.21, -13.873], [-7.468, -7.367, -13.105], [-5.342, -0.188, -12.419], [-8.752, -4.135, -12.416], [-6.102, -5.071, -12.192], [-10.822, -8.987, -12.324], [-9.857, -6.504, -12.113], [-8.353, -9.668, -11.809], [-5.275, -8.294, -11.756], [-7.143, -2.071, -11.79], [-2.577, -0.567, -11.701], [-4.352, -2.939, -11.276], [-6.281, -10.386, -10.346], [-1.709, -2.313, -10.054], [-5.914, -6.275, -10.069], [-1.905, -5.358, -9.911], [-10.106, -10.527, -9.845], [-6.011, -1.134, -9.685], [-4.179, -10.076, -8.564], [-3.928, -6.013, -8.628], [-7.932, -6.022, -8.598], [-3.908, -2.074, -8.58], [-8.126, -10.03, -8.448], [-7.978, -1.909, -8.404], [-3.986, -8.068, -7.171], [-7.928, -4.017, -7.114], [-4.012, -4.045, -7.113], [-4.043, 0.005, -7.092], [-8.043, -8.004, -7.083], [-4.119, -11.966, -7.006], [-10.052, -8.021, -5.68], [-1.965, -4.027, -5.714], [-5.998, -8.017, -5.706], [-5.977, -4.017, -5.656], [-10.074, -12.05, -5.666], [-6.1, -12.049, -5.615], [-10.037, -10.037, -4.256], [-2.007, -6.022, -4.256], [-6.022, -10.037, -4.256], [-6.022, -6.022, -4.256], [-6.022, -2.007, -4.256], [-2.007, -2.007, -4.256], [-8.029, -10.037, -2.844], [-8.029, -6.022, -2.844], [-4.015, -10.037, -2.844], [-4.015, -6.022, -2.844], [-4.015, -2.007, -2.844], [-8.029, -2.007, -2.844], [-8.029, -8.029, -1.422], [-8.029, -4.015, -1.422], [-4.015, -8.029, -1.422], [-4.015, -4.015, -1.422], [-8.029, -12.044, -1.422], [0.0, 0.0, -1.422], [-10.037, -8.029, 0.0], [-2.007, -4.015, 0.0], [-6.022, -8.029, 0.0], [-6.022, -4.015, 0.0], [-10.037, -12.044, 0.0], [-6.022, -12.044, 0.0], [-10.037, -10.037, 1.411], [-2.007, -6.022, 1.411], [-6.022, -10.037, 1.411], [-6.022, -6.022, 1.411], [-6.022, -2.007, 1.411], [-2.007, -2.007, 1.411], [-8.029, -10.037, 2.822], [-8.029, -6.022, 2.822], [-4.015, -10.037, 2.822], [-4.015, -6.022, 2.822], [-4.015, -2.007, 2.822], [-8.029, -2.007, 2.822], [-8.029, -8.029, 4.245], [-8.029, -4.015, 4.245], [-4.015, -8.029, 4.245], [-4.015, -4.015, 4.245], [-8.029, -12.044, 4.245], [0.0, 0.0, 4.245], [-10.059, -8.025, 5.681], [-2.004, -3.966, 5.708], [-5.997, -8.104, 5.639], [-6.025, -3.981, 5.643], [-10.063, -12.04, 5.628], [-5.998, -12.072, 5.719], [-5.949, -6.055, 6.918], [-10.12, -10.068, 7.071], [-6.1, -1.97, 7.067], [-2.014, -5.991, 7.069], [-5.94, -10.059, 7.151], [-1.963, -2.003, 7.236], [-8.063, -10.131, 8.359], [-4.121, -1.93, 8.483], [-7.921, -6.074, 8.327], [-4.054, -5.951, 8.508], [-3.986, -10.145, 8.674], [-7.955, -1.871, 8.726], [-8.579, -8.111, 9.569], [-4.626, -3.884, 9.866], [-8.683, -11.983, 9.94], [-3.318, -8.064, 9.826], [-7.311, -4.045, 9.654], [-5.913, -6.379, 10.658], [-11.646, -11.994, 10.848], [-2.44, -0.689, 10.966], [-3.017, -3.138, 11.719], [-7.146, -8.551, 11.693], [-9.794, -7.475, 12.071], [-7.976, -4.986, 11.954], [-10.832, -9.828, 12.118], [-8.547, -2.34, 12.437], [-8.305, -10.82, 12.581], [-6.004, -1.412, 12.688], [-5.446, -4.046, 12.837], [-4.107, -6.365, 12.889], [-5.737, -11.765, 13.268], [-5.029, -9.094, 13.504], [-2.045, -4.669, 13.778], [-3.615, -1.722, 13.968], [-7.422, -6.911, 13.893], [-11.196, -11.56, 14.152], [-9.782, -9.176, 14.575], [-7.373, -4.474, 15.084], [-1.219, -2.213, 15.194], [-8.346, -11.569, 15.332], [-5.002, -6.845, 15.228], [-6.449, -1.963, 15.778], [-9.964, -6.898, 15.96], [-4.298, -4.293, 15.923], [-7.398, -9.15, 15.956], [-5.407, -11.637, 16.171], [-3.581, -1.621, 17.2], [-10.295, -11.227, 17.11], [-7.017, -6.395, 17.097], [-9.375, -4.113, 17.067], [-4.366, -8.888, 16.903], [-9.39, -8.729, 17.953], [-4.249, -6.28, 17.985], [-0.365, -1.579, 17.846], [-7.62, -11.082, 18.144], [-6.272, -3.805, 17.939], [-4.473, -11.119, 19.266], [-6.642, -8.68, 19.139], [-3.618, -3.905, 19.223], [-5.997, -1.385, 19.219], [-9.334, -6.33, 19.305], [-3.071, -0.96, 20.265], [-9.41, -10.578, 20.248], [-6.281, -5.788, 20.124], [-8.625, -3.333, 20.061], [-3.691, -8.242, 20.066], [-8.365, -8.149, 21.279], [-3.658, -5.651, 21.354], [-8.454, -0.754, 21.468], [-6.351, -10.421, 21.415], [-5.656, -3.387, 21.177], [-3.565, -10.398, 22.46], [-5.762, -7.85, 22.321], [-2.852, -3.246, 22.377], [-5.459, -0.924, 22.37], [-8.464, -5.57, 22.325]]}}, {"contact_face": "(001)", "contact_strains_percent": [-4.8, -4.8], "area_angstrom2": 80.6, "formula": "Al20As46Ga20Pd17Zr40", "electron_barrier_eV": 0.75, "hole_barrier_eV": 0.99, "interface_energy_J_per_m2": -0.17, "k_mesh": [4, 4, 1], "largest_force_eV_per_angstrom": 0.07, "relaxation_settled": true, "thickest_mixed_layer_angstrom": 3.7, "contact_atoms": 57, "contact_atoms_over_3.6_angstrom_from_the_semiconductors": 23, "structure_from_the_learned_potential": {"lattice_angstrom": [[4.015, 8.029, 0.0], [-8.029, 4.015, 0.0], [4.621, 1.173, 38.002]], "species": ["Pd", "Pd", "Pd", "Pd", "Pd", "Pd", "Pd", "Pd", "As", "Zr", "Zr", "Zr", "Zr", "Zr", "Zr", "Zr", "As", "As", "As", "As", "As", "Al", "Zr", "Al", "Al", "Al", "Al", "As", "As", "As", "As", "As", "Ga", "Ga", "Ga", "Ga", "Ga", "As", "As", "As", "As", "As", "Al", "Al", "Al", "Al", "Al", "As", "As", "As", "As", "As", "Ga", "Ga", "Ga", "Ga", "Ga", "As", "As", "As", "As", "As", "Al", "Al", "Al", "Al", "Al", "As", "As", "As", "As", "As", "Ga", "Ga", "Ga", "Ga", "Ga", "As", "As", "As", "As", "As", "Al", "Al", "Al", "Al", "Al", "As", "As", "As", "As", "As", "Ga", "Ga", "Ga", "Ga", "Zr", "Ga", "Pd", "As", "Zr", "As", "As", "Zr", "Zr", "Zr", "Zr", "Zr", "Zr", "As", "As", "Zr", "Zr", "Zr", "Zr", "Zr", "Zr", "Zr", "Zr", "Pd", "Pd", "Pd", "Pd", "Pd", "Pd", "Pd", "Pd", "Zr", "Zr", "Zr", "Zr", "Zr", "Zr", "Zr", "Zr", "Zr", "Zr", "Zr", "Zr", "Zr", "Zr", "Zr", "Zr"], "cartesian_positions_angstrom": [[0.352, 1.757, -15.322], [-4.273, 6.978, -15.223], [2.443, 6.348, -15.23], [-0.816, 5.315, -15.021], [-2.372, 11.007, -14.958], [1.388, 9.104, -14.864], [-3.527, 4.087, -14.832], [-1.481, 8.191, -14.74], [1.236, 4.35, -13.636], [-1.131, 3.045, -13.365], [3.775, 7.954, -13.274], [-4.044, 8.966, -13.279], [-5.819, 5.824, -13.183], [0.607, 6.903, -12.999], [-2.736, 6.062, -12.96], [-0.514, 10.369, -12.965], [1.822, 8.997, -11.806], [-1.632, 8.189, -11.695], [-6.258, 3.85, -11.36], [-4.667, 7.394, -11.205], [-2.054, 4.221, -11.129], [2.778, 6.436, -10.986], [0.789, 4.402, -10.925], [-5.92, 5.766, -9.864], [-1.968, 9.938, -9.884], [-2.059, 6.314, -9.837], [-2.082, 2.214, -9.749], [0.11, 6.04, -8.697], [-4.1, 10.054, -8.687], [0.045, 2.118, -8.553], [-0.038, 10.043, -8.396], [-3.999, 5.94, -8.366], [-3.992, 12.017, -7.181], [-4.084, 8.06, -7.126], [-0.014, 4.144, -7.116], [0.043, 7.96, -7.113], [-3.999, 3.991, -6.936], [-6.064, 4.014, -5.659], [1.98, 4.036, -5.674], [2.046, 8.023, -5.702], [-1.963, 4.005, -5.632], [-2.018, 8.026, -5.723], [-2.007, 10.037, -4.256], [-6.022, 6.022, -4.256], [2.007, 6.022, -4.256], [-2.007, 2.007, -4.256], [-2.007, 6.022, -4.256], [0.0, 10.037, -2.844], [-4.015, 6.022, -2.844], [-4.015, 10.037, -2.844], [0.0, 2.007, -2.844], [0.0, 6.022, -2.844], [-4.015, 4.015, -1.422], [-4.015, 8.029, -1.422], [0.0, 0.0, -1.422], [0.0, 4.015, -1.422], [0.0, 8.029, -1.422], [-6.022, 4.015, 0.0], [2.007, 4.015, 0.0], [2.007, 8.029, 0.0], [-2.007, 4.015, 0.0], [-2.007, 8.029, 0.0], [-2.007, 10.037, 1.411], [-6.022, 6.022, 1.411], [2.007, 6.022, 1.411], [-2.007, 2.007, 1.411], [-2.007, 6.022, 1.411], [0.0, 10.037, 2.822], [-4.015, 6.022, 2.822], [-4.015, 10.037, 2.822], [0.0, 2.007, 2.822], [0.0, 6.022, 2.822], [-4.015, 4.015, 4.245], [-4.015, 8.029, 4.245], [0.0, 0.0, 4.245], [0.0, 4.015, 4.245], [0.0, 8.029, 4.245], [-5.995, 3.963, 5.689], [2.026, 4.077, 5.63], [1.981, 8.033, 5.699], [-2.037, 4.006, 5.702], [-2.005, 7.978, 5.691], [-5.897, 6.064, 6.932], [-2.112, 1.999, 7.117], [1.922, 6.034, 7.114], [-1.968, 9.962, 7.119], [-2.03, 5.988, 7.148], [0.079, 2.198, 8.178], [-4.048, 9.808, 8.418], [-0.07, 6.079, 8.636], [-4.034, 5.927, 8.651], [-0.043, 9.954, 8.714], [-7.615, 4.004, 9.182], [-0.163, 4.176, 10.198], [-4.564, 3.874, 10.158], [-0.491, 7.967, 10.234], [-6.247, 6.159, 10.328], [-3.393, 7.379, 10.74], [-4.814, 9.577, 10.739], [-0.913, 0.858, 11.137], [-2.744, 11.085, 11.828], [-2.208, 4.198, 11.882], [1.14, 5.334, 12.239], [-3.479, 1.876, 12.477], [-1.201, 6.644, 12.608], [0.084, 2.843, 12.823], [-4.55, 5.201, 12.854], [-4.643, 8.214, 13.146], [2.349, 7.456, 13.227], [-1.949, 9.1, 13.605], [-7.08, 4.491, 14.013], [-2.072, 4.213, 14.859], [0.976, 5.272, 15.079], [-4.918, 3.196, 15.189], [0.056, 8.242, 15.279], [-2.858, 7.064, 15.367], [-3.846, 10.228, 15.349], [-5.894, 6.368, 15.5], [-1.094, 1.442, 15.517], [-0.915, 6.246, 17.173], [-0.001, 3.464, 17.026], [-4.888, 8.352, 17.102], [-3.964, 5.141, 17.255], [-3.102, 2.273, 17.228], [2.082, 7.206, 17.019], [-6.888, 4.128, 17.204], [-1.915, 9.227, 17.169], [1.102, 5.262, 18.908], [-6.002, 6.283, 18.888], [-2.937, 7.286, 19.038], [-1.918, 4.225, 18.914], [-0.936, 1.231, 18.877], [-3.921, 10.233, 19.04], [-5.02, 3.164, 19.081], [0.044, 8.251, 19.04], [-0.878, 6.163, 21.168], [0.094, 3.228, 21.167], [-5.044, 8.253, 21.183], [-3.995, 5.213, 20.993], [-2.857, 2.258, 21.171], [2.111, 7.261, 21.074], [-7.055, 4.35, 21.165], [-1.964, 9.233, 21.424]]}, "structure_relaxed_in_r2scan": {"lattice_angstrom": [[4.015, 8.029, 0.0], [-8.029, 4.015, 0.0], [4.578, 1.182, 38.015]], "species": ["Pd", "Pd", "Pd", "Pd", "Pd", "Pd", "Pd", "Pd", "As", "Zr", "Zr", "Zr", "Zr", "Zr", "Zr", "Zr", "As", "As", "As", "As", "As", "Al", "Zr", "Al", "Al", "Al", "Al", "As", "As", "As", "As", "As", "Ga", "Ga", "Ga", "Ga", "Ga", "As", "As", "As", "As", "As", "Al", "Al", "Al", "Al", "Al", "As", "As", "As", "As", "As", "Ga", "Ga", "Ga", "Ga", "Ga", "As", "As", "As", "As", "As", "Al", "Al", "Al", "Al", "Al", "As", "As", "As", "As", "As", "Ga", "Ga", "Ga", "Ga", "Ga", "As", "As", "As", "As", "As", "Al", "Al", "Al", "Al", "Al", "As", "As", "As", "As", "As", "Ga", "Ga", "Ga", "Ga", "Zr", "Ga", "Pd", "As", "Zr", "As", "As", "Zr", "Zr", "Zr", "Zr", "Zr", "Zr", "As", "As", "Zr", "Zr", "Zr", "Zr", "Zr", "Zr", "Zr", "Zr", "Pd", "Pd", "Pd", "Pd", "Pd", "Pd", "Pd", "Pd", "Zr", "Zr", "Zr", "Zr", "Zr", "Zr", "Zr", "Zr", "Zr", "Zr", "Zr", "Zr", "Zr", "Zr", "Zr", "Zr"], "cartesian_positions_angstrom": [[0.373, 1.754, -15.373], [-4.2, 6.943, -15.212], [2.494, 6.37, -15.272], [-0.752, 5.321, -15.054], [-2.335, 11.016, -14.99], [1.319, 9.152, -14.824], [-3.502, 4.057, -14.819], [-1.455, 8.197, -14.77], [1.272, 4.346, -13.575], [-1.106, 3.064, -13.393], [3.821, 7.996, -13.32], [-4.085, 8.994, -13.271], [-5.759, 5.807, -13.235], [0.626, 6.909, -13.004], [-2.667, 6.013, -12.932], [-0.563, 10.366, -13.021], [1.849, 9.028, -11.817], [-1.601, 8.2, -11.737], [-6.268, 3.873, -11.358], [-4.553, 7.273, -11.259], [-1.742, 4.27, -11.073], [2.826, 6.686, -11.003], [1.044, 4.522, -10.864], [-5.971, 5.798, -9.88], [-1.958, 9.937, -9.912], [-2.155, 6.342, -9.834], [-2.045, 2.248, -9.756], [0.035, 6.077, -8.672], [-4.109, 10.022, -8.71], [0.028, 2.063, -8.504], [-0.028, 10.05, -8.418], [-4.063, 5.924, -8.343], [-4.011, 11.989, -7.169], [-4.094, 8.046, -7.115], [-0.035, 4.142, -7.134], [0.043, 7.97, -7.109], [-4.019, 3.973, -6.929], [-6.08, 4.004, -5.648], [1.961, 4.04, -5.674], [2.034, 8.023, -5.685], [-1.977, 4.004, -5.627], [-2.02, 8.029, -5.717], [-2.007, 10.037, -4.256], [-6.022, 6.022, -4.256], [2.007, 6.022, -4.256], [-2.007, 2.007, -4.256], [-2.007, 6.022, -4.256], [0.0, 10.037, -2.844], [-4.015, 6.022, -2.844], [-4.015, 10.037, -2.844], [0.0, 2.007, -2.844], [0.0, 6.022, -2.844], [-4.015, 4.015, -1.422], [-4.015, 8.029, -1.422], [0.0, 0.0, -1.422], [0.0, 4.015, -1.422], [0.0, 8.029, -1.422], [-6.022, 4.015, 0.0], [2.007, 4.015, 0.0], [2.007, 8.029, 0.0], [-2.007, 4.015, 0.0], [-2.007, 8.029, 0.0], [-2.007, 10.037, 1.411], [-6.022, 6.022, 1.411], [2.007, 6.022, 1.411], [-2.007, 2.007, 1.411], [-2.007, 6.022, 1.411], [0.0, 10.037, 2.822], [-4.015, 6.022, 2.822], [-4.015, 10.037, 2.822], [0.0, 2.007, 2.822], [0.0, 6.022, 2.822], [-4.015, 4.015, 4.245], [-4.015, 8.029, 4.245], [0.0, 0.0, 4.245], [0.0, 4.015, 4.245], [0.0, 8.029, 4.245], [-5.998, 3.966, 5.676], [2.022, 4.068, 5.62], [1.983, 8.012, 5.675], [-2.036, 4.006, 5.68], [-2.009, 7.969, 5.682], [-5.91, 6.062, 6.952], [-2.113, 1.985, 7.078], [1.915, 6.019, 7.118], [-1.958, 9.962, 7.106], [-2.021, 5.973, 7.158], [0.048, 2.23, 8.164], [-4.04, 9.822, 8.389], [-0.064, 6.079, 8.632], [-4.037, 5.951, 8.656], [-0.025, 9.929, 8.653], [-7.629, 4.011, 9.169], [-0.18, 4.152, 10.175], [-4.6, 3.816, 10.105], [-0.524, 8.014, 10.232], [-6.251, 6.133, 10.326], [-3.404, 7.43, 10.729], [-4.794, 9.615, 10.72], [-0.902, 0.888, 11.151], [-2.743, 11.119, 11.811], [-2.16, 4.238, 11.877], [1.16, 5.36, 12.252], [-3.471, 1.938, 12.529], [-1.155, 6.692, 12.627], [0.147, 2.885, 12.801], [-4.534, 5.214, 12.794], [-4.687, 8.19, 13.194], [2.348, 7.498, 13.234], [-1.967, 9.13, 13.61], [-7.084, 4.518, 13.997], [-2.09, 4.171, 14.815], [0.916, 5.262, 15.071], [-4.927, 3.23, 15.167], [0.087, 8.311, 15.288], [-2.824, 7.045, 15.387], [-3.82, 10.273, 15.357], [-5.869, 6.36, 15.506], [-1.019, 1.478, 15.589], [-0.914, 6.31, 17.244], [0.064, 3.511, 17.128], [-4.88, 8.38, 17.049], [-3.939, 5.128, 17.256], [-3.115, 2.293, 17.223], [2.054, 7.167, 16.914], [-6.848, 4.091, 17.276], [-1.913, 9.228, 17.136], [1.14, 5.325, 18.889], [-5.971, 6.29, 18.851], [-2.934, 7.333, 19.054], [-1.922, 4.226, 18.883], [-0.954, 1.192, 18.898], [-3.906, 10.238, 19.13], [-5.008, 3.158, 19.131], [0.042, 8.294, 19.086], [-0.876, 6.164, 21.148], [0.096, 3.242, 21.046], [-5.071, 8.235, 21.196], [-3.989, 5.238, 20.975], [-2.835, 2.267, 21.203], [2.108, 7.262, 21.105], [-7.042, 4.404, 21.177], [-1.958, 9.25, 21.512]]}}], "notes_on_the_results": {"notes": ["in cells 1 and 2 the two interfaces together are rich in the semiconductor's anions, as the search could choose among a face's endings and add atoms; a real contact with fewer to draw on could have another barrier", "in all of its cells the two crystals have mixed, so the interface isn't abrupt: the barrier there is that of the mixed layer found, and not of the contact's own crystal and face, and the interface energy includes the heat of that reaction, as far as this thin cell and short search let it go", "the search could add or remove atoms at the chemical potentials given, as if from a reservoir, and the interface energy includes what that gained; had the two crystals been their only source, with pure elements left over or the alloy's proportions shifted, the same cells would give 0.29 J/m², or less if those elements reacted in turn", "along (001) this ordered alloy is a stack of pure planes, and the search tried only three of each face's four endings, so which parent compound's layer meets the contact, and a surplus of up to a plane, may come from that limit or from only a slight preference"]}, "run_times": ["structure search with the learned potential PET-MAD, 2 runs (143 to 176 atoms): 742 to 751 s each on 16 vCPUs (AMD EPYC).", "r²SCAN relaxation in our DFT code, 2 runs (143 to 176 atoms): 304 to 581 s each on 16 vCPUs (AMD EPYC).", "r²SCAN single point in our DFT code (176 atoms): 420 s on 60 vCPUs (AMD EPYC).", "r²SCAN single point in our DFT code (143 atoms): 157 s on 60 vCPUs (AMD EPYC)."]}